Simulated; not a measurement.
{"formula": "Cu2ZnSnSe3S", "space_group": "P1", "property": "surface energy and band edges", "of": {"face": "(0 1 -1)", "terminations": ["half a plane of Cu, with S at 0.53 Å beneath it as cut", "half a plane of Cu, with Se at 0.59 Å, Cu at 1.18 Å and Se at 1.86 Å beneath it as cut"]}, "method": {"name": "r²SCAN on a slab", "program": "dft"}, "notes": ["The cut leaves half of one plane on each side, and a face that ends in a whole plane can have very different values.", "The slab's two sides differ, so its energy and stress are their means, and any pair of numbers is in the order of the terminations.", "The slab is bare and stoichiometric. A learned potential (PET-OMat) chose its cut.", "The values leave out spin–orbit coupling.", "The remaining notes are on the crystal's structure and ground state.", "r²SCAN puts Cu's and Ag's filled d levels too high, so such a compound's gap is typically 0.6 to 1.1 eV too narrow, and can close."], "caution": "Some of these results are doubtful; see the notes after them.", "structure": {"cell": {"a": 5.625, "b": 5.627, "c": 6.872, "alpha": 114.05, "beta": 113.9, "gamma": 90.16}, "sites": [["Cu", "1a", 0, 0, 0], ["Cu", "1a", 0.2953, 0.7635, 0.5282], ["Zn", "1a", 0.5277, 0.4827, 0.0084], ["Sn", "1a", 0.7702, 0.2402, 0.5157], ["Se", "1a", 0.1623, 0.6411, 0.7755], ["Se", "1a", 0.3739, 0.373, 0.2542], ["Se", "1a", 0.9134, 0.8537, 0.2547], ["S", "1a", 0.6448, 0.1129, 0.7714]], "relaxed_in": "r²SCAN", "starting_structure": "a calculated one from the Materials Project", "slab": {"atoms": 64, "thickness_A": 20.1, "surface_cell": {"a": 6.88, "b": 10.53, "gamma": 77.3}}}, "values": {"mean_surface_energy_J_per_m2": null, "ionisation_energy_eV": null, "electron_affinity_eV": null}, "ground_state": {"method": "r²SCAN", "program": "dft", "energy_above_hull_meV_per_atom": 16, "magnetic_order": "none"}, "notes_on_the_results": {"notes": ["As cut, the slab seems to have an electric field inside, from a polar cut or from charge that passes between its sides, and it wasn't relaxed. Another termination of this face needn't have one. Such a field tilts a slab's levels, and makes its energy depend on its thickness. So its figures are unreliable, and none is given as a value.", "The cut breaks 4.2 Cu–S (2.27 Å), 4.2 Cu–Se (2.42 to 2.43 Å) and 2.8 Zn–Se (2.45 Å) bonds per nm², for the two new faces together."], "on_the_method": {"known_error": "None applies, since it gives no value."}}, "run_times": {"this_property": ["The learned potential PET-OMat, first guess at the structure, which DFT may not use (8 atoms): 15 s on 4 vCPUs (AMD EPYC).", "The learned potential PET-OMat, screening and relaxations of candidate slabs, 6 runs (at most 128 atoms): from 37 s (1 face) to 2.5 min (14 faces) on 16 vCPUs, summing to 7.2 min.", "r²SCAN single point, 34 runs: from 22 s (16 atoms, 105 k-points) to 5.3 min (64 atoms, 48 k-points, cell with vacuum) on 16 vCPUs (AMD EPYC), summing to 68 min.", "r²SCAN single point, 8 runs: from 22 s (8 atoms, 150 k-points) to 59 s (24 atoms, 9 k-points, cell with vacuum) on 4 vCPUs (AMD EPYC), summing to 4.7 min.", "r²SCAN relaxation in a fixed cell, 6 runs (cell with vacuum): from 45 s (24 atoms, 16 k-points, 5 steps) to 3.4 min (40 atoms, 36 k-points, 5 steps) on 16 vCPUs (AMD EPYC), summing to 10 min.", "HSE06 single point with band energies, 2 runs (8 atoms, 100 k-points): 54 s (bands at 7 k-points) and 57 s (bands at 2 k-points) on 16 vCPUs (AMD EPYC).", "HSE06 single point, 3 runs: from 3.0 min (8 atoms, 100 k-points) to 11 min (24 atoms, 9 k-points, cell with vacuum) on 16 vCPUs (AMD EPYC), summing to 25 min.", "r²SCAN single point with band energies, 2 runs (8 atoms, bands at 1 k-point): 20 s (100 k-points) and 22 s (5×5×5 k-mesh) on 4 vCPUs (AMD EPYC).", "Together these used 30 vCPU-hours.", "These runs were for 11 cuts of its faces together."]}}